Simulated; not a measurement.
{"formula": "CaInBi", "space_group": "Pnma", "property": "electric field gradients and quadrupole couplings", "method": {"name": "r²SCAN+rVV10", "program": "dft", "known_error": "In our tests on 74 crystals, 83 quadrupole couplings of various elements lay typically 10% from the measured ones, and within 25% four times in five, though small ones can be far off."}, "notes": ["The gradients are for atoms at rest. Vzz is the tensor's principal value of largest size. A coupling is the size of eQVzz/h, for the isotope's tabulated quadrupole moment Q (Stone, IAEA, INDC(NDS)-0833, 2021, and for Bi arXiv:2503.19488). The gradients are calculated with harder PAW data than usual, which can change the gradients at elements other than Bi by about a tenth.", "Spin–orbit coupling is left out, which can move the gradients at and beside In and Bi. In our tests it moved some heavy elements' by next to nothing, and Bi's in Bi₂Se₃ by over half."], "caution": "Some of these results are doubtful; see the notes after them.", "structure": {"cell": {"a": 8.963, "b": 4.462, "c": 9.239}, "sites": [["Ca", "4c", 0.0803, 0.25, 0.1836], ["In", "4c", 0.1039, 0.25, 0.5373], ["Bi", "4c", 0.196, 0.25, 0.8449]], "relaxed_in": "r²SCAN+rVV10", "starting_structure": "a calculated one from the Alexandria database"}, "values": {"sites": {"Ca": {"Vzz_1e21_V_per_m2": 0.73, "asymmetry": 0.83, "isotope": "43Ca", "quadrupole_coupling_size_MHz": 0.722, "highest_NQR_line_MHz": 0.143}, "In": {"Vzz_1e21_V_per_m2": 10.9, "asymmetry": 0.59, "isotope": "115In", "quadrupole_coupling_size_MHz": 204, "highest_NQR_line_MHz": 33.0}, "Bi": {"Vzz_1e21_V_per_m2": 49.8, "asymmetry": 0.5, "Vzz_axis": "towards a neighbouring In", "isotope": "209Bi", "quadrupole_coupling_size_MHz": 508, "highest_NQR_line_MHz": 83.0}}}, "ground_state": {"method": "r²SCAN+rVV10", "program": "dft", "energy_above_hull_meV_per_atom": 66, "magnetic_order": "none"}, "notes_on_the_results": {"notes": ["By Löwdin's projections, Bi's p orbital along the axis of Vzz holds 1.06 electrons, and the two across it 1.35 each on average. These counts move charge from anions to cations, so they compare only between sites with like neighbours, and to about 0.03 electron. In our tests such counts followed large changes of a gradient, but not always those of about 10%.", "At Ca and In, a coarser mesh of k-points may change the gradient by up to a quarter, or by 0.04 × 10²¹ V/m² where it is small.", "Where the asymmetry is near 1, Vzz's sign and axis say little.", "The remaining notes are on the crystal's structure and ground state.", "The crystal lies 66 meV per atom above another structure of this formula, one built by analogy with a form of CaInSb, in space group Cmcm."]}, "run_times": {"this_property": ["r²SCAN+rVV10 single point with electric field gradients, 2 runs (12 atoms, 800 eV cutoff): 62 s (270 k-points) and 69 s (500 k-points) on 16 vCPUs (Intel Xeon).", "r²SCAN+rVV10 single point (12 atoms, 270 k-points): 35 s on 16 vCPUs (Intel Xeon).", "Together these used 44 vCPU-minutes."]}}